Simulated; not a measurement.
{"series": "Responses to fields and strains: GaN with n In on cation sites, in a cell of 48 formula units, stress-free", "what_changes": "the number n", "about": "These values are gathered from the members' own records, and the series may have further members that aren't given here. A pair of members is compared in the methods that have both. The methods disagree on it if two put it in opposite orders, each by more than any stated margin, and it's otherwise too close to tell if one is within that margin. Signs are counted likewise. A percentage is null where the mean size is within the margin. Agreement between methods doesn't show that they're right.", "quantities": [{"quantity": "the wurtzite phase's static permittivity along c", "methods_and_checks": ["DFT, for one domain at 0 K, from structures that the learned potential PET-MAD proposed. Each functional has its own relaxations. Against measurements, the static permittivity of stress-free cells in r²SCAN+rVV10 had errors of +0 to +1% (2 values) in GaN."], "members": [{"member": "n = 0 (Ga48N48)", "r²SCAN+rVV10": 10.54, "r²SCAN": 10.63, "PBEsol": 11.19, "LDA": 10.7, "HSE06": 10.28}, {"member": "n = 2 (Ga46In2N48)", "r²SCAN+rVV10": 10.7, "r²SCAN": 10.79, "PBEsol": 11.37, "LDA": 10.87, "HSE06": 10.41}, {"member": "n = 4 (Ga44In4N48)", "r²SCAN+rVV10": 10.87, "r²SCAN": 10.97, "PBEsol": 11.57, "LDA": 11.05, "HSE06": 10.55}, {"member": "n = 8 (Ga40In8N48)", "r²SCAN+rVV10": 11.2, "r²SCAN": 11.3, "PBEsol": 11.96, "LDA": 11.4, "HSE06": 10.82}, {"member": "n = 12 (Ga36In12N48)", "r²SCAN+rVV10": 11.53, "r²SCAN": 11.64, "PBEsol": 12.38, "LDA": 11.78, "HSE06": 11.08}, {"member": "n = 16 (Ga32In16N48)", "r²SCAN+rVV10": 11.85, "r²SCAN": 11.97, "PBEsol": 12.8, "LDA": 12.14, "HSE06": 11.31}, {"member": "n = 20 (Ga28In20N48)", "r²SCAN+rVV10": 12.18, "r²SCAN": 12.29, "PBEsol": 13.27, "LDA": 12.54, "HSE06": 11.53}, {"member": "n = 24 (Ga24In24N48)", "note": "Its own record lists a doubt. In PBEsol the wurtzite phase's gap is under 0.6 eV, where a functional's error in the gap can weigh heavily on the responses.", "r²SCAN+rVV10": 12.58, "r²SCAN": 12.7, "PBEsol": 13.86, "LDA": 13.03, "HSE06": 11.8}], "agreement": {"margin": 0.05, "all methods": {"on_each_member's_sign": {"agree": 8, "disagree": 0}, "on_each_pair's_order": {"agree": 28, "disagree": 0}}, "r²SCAN against r²SCAN+rVV10": {"on_each_member's_sign": {"agree": 8, "disagree": 0}, "on_each_pair's_order": {"agree": 28, "disagree": 0}, "mean_difference": 0.105, "mean_absolute_difference_as_percent_of_the_mean_size": 0.9, "mean_absolute_difference_in_changes_between_members_as_percent_of_their_mean_size": 1.6}, "PBEsol against r²SCAN+rVV10": {"on_each_member's_sign": {"agree": 8, "disagree": 0}, "on_each_pair's_order": {"agree": 28, "disagree": 0}, "mean_difference": 0.869, "mean_absolute_difference_as_percent_of_the_mean_size": 7.6, "mean_absolute_difference_in_changes_between_members_as_percent_of_their_mean_size": 29.5}, "LDA against r²SCAN+rVV10": {"on_each_member's_sign": {"agree": 8, "disagree": 0}, "on_each_pair's_order": {"agree": 28, "disagree": 0}, "mean_difference": 0.258, "mean_absolute_difference_as_percent_of_the_mean_size": 2.3, "mean_absolute_difference_in_changes_between_members_as_percent_of_their_mean_size": 13.5}, "HSE06 against r²SCAN+rVV10": {"on_each_member's_sign": {"agree": 8, "disagree": 0}, "on_each_pair's_order": {"agree": 28, "disagree": 0}, "mean_difference": -0.459, "mean_absolute_difference_as_percent_of_the_mean_size": 4.0, "mean_absolute_difference_in_changes_between_members_as_percent_of_their_mean_size": 24.7}}}, {"quantity": "the wurtzite phase's e33, in C/m²", "methods_and_checks": ["DFT, for one domain at 0 K, from structures that the learned potential PET-MAD proposed. Each functional has its own relaxations. This quantity wasn't checked against measurements in GaN."], "members": [{"member": "n = 0 (Ga48N48)", "r²SCAN+rVV10": 0.79, "r²SCAN": 0.73, "PBEsol": 0.75, "LDA": 0.81, "HSE06": 0.77}, {"member": "n = 2 (Ga46In2N48)", "r²SCAN+rVV10": 0.82, "r²SCAN": 0.75, "PBEsol": 0.77, "LDA": 0.83, "HSE06": 0.79}, {"member": "n = 4 (Ga44In4N48)", "r²SCAN+rVV10": 0.84, "r²SCAN": 0.78, "PBEsol": 0.79, "LDA": 0.86, "HSE06": 0.81}, {"member": "n = 8 (Ga40In8N48)", "r²SCAN+rVV10": 0.89, "r²SCAN": 0.83, "PBEsol": 0.84, "LDA": 0.9, "HSE06": 0.85}, {"member": "n = 12 (Ga36In12N48)", "r²SCAN+rVV10": 0.95, "r²SCAN": 0.88, "PBEsol": 0.89, "LDA": 0.95, "HSE06": 0.9}, {"member": "n = 16 (Ga32In16N48)", "r²SCAN+rVV10": 0.98, "r²SCAN": 0.91, "PBEsol": 0.92, "LDA": 0.98, "HSE06": 0.92}, {"member": "n = 20 (Ga28In20N48)", "r²SCAN+rVV10": 1.02, "r²SCAN": 0.95, "PBEsol": 0.95, "LDA": 1.01, "HSE06": 0.95}, {"member": "n = 24 (Ga24In24N48)", "note": "Its own record lists a doubt. In PBEsol the wurtzite phase's gap is under 0.6 eV, where a functional's error in the gap can weigh heavily on the responses.", "r²SCAN+rVV10": 1.08, "r²SCAN": 1.01, "PBEsol": 1.01, "LDA": 1.07, "HSE06": 1.01}], "agreement": {"margin": 0.015, "all methods": {"on_each_member's_sign": {"agree": 8, "disagree": 0}, "on_each_pair's_order": {"agree": 28, "disagree": 0}}, "r²SCAN against r²SCAN+rVV10": {"on_each_member's_sign": {"agree": 8, "disagree": 0}, "on_each_pair's_order": {"agree": 28, "disagree": 0}, "mean_difference": -0.0663, "mean_absolute_difference_as_percent_of_the_mean_size": 7.2, "mean_absolute_difference_in_changes_between_members_as_percent_of_their_mean_size": 4.3}, "PBEsol against r²SCAN+rVV10": {"on_each_member's_sign": {"agree": 8, "disagree": 0}, "on_each_pair's_order": {"agree": 28, "disagree": 0}, "mean_difference": -0.0562, "mean_absolute_difference_as_percent_of_the_mean_size": 6.1, "mean_absolute_difference_in_changes_between_members_as_percent_of_their_mean_size": 10.0}, "LDA against r²SCAN+rVV10": {"on_each_member's_sign": {"agree": 8, "disagree": 0}, "on_each_pair's_order": {"agree": 28, "disagree": 0}, "mean_difference": 0.005, "mean_absolute_difference_as_percent_of_the_mean_size": 1.1, "mean_absolute_difference_in_changes_between_members_as_percent_of_their_mean_size": 11.4}, "HSE06 against r²SCAN+rVV10": {"on_each_member's_sign": {"agree": 8, "disagree": 0}, "on_each_pair's_order": {"agree": 28, "disagree": 0}, "mean_difference": -0.0462, "mean_absolute_difference_as_percent_of_the_mean_size": 5.0, "mean_absolute_difference_in_changes_between_members_as_percent_of_their_mean_size": 18.5}}}, {"quantity": "the wurtzite phase's d33 with its plane clamped, in pm/V", "methods_and_checks": ["DFT, for one domain at 0 K, from structures that the learned potential PET-MAD proposed. Each functional has its own relaxations. This quantity wasn't checked against measurements in GaN."], "members": [{"member": "n = 0 (Ga48N48)", "r²SCAN+rVV10": 1.96, "r²SCAN": 1.82, "PBEsol": 1.96, "LDA": 1.98, "HSE06": 1.92}, {"member": "n = 2 (Ga46In2N48)", "r²SCAN+rVV10": 2.07, "r²SCAN": 1.93, "PBEsol": 2.07, "LDA": 2.09, "HSE06": 2.02}, {"member": "n = 4 (Ga44In4N48)", "r²SCAN+rVV10": 2.21, "r²SCAN": 2.06, "PBEsol": 2.19, "LDA": 2.21, "HSE06": 2.14}, {"member": "n = 8 (Ga40In8N48)", "r²SCAN+rVV10": 2.47, "r²SCAN": 2.31, "PBEsol": 2.44, "LDA": 2.45, "HSE06": 2.35}, {"member": "n = 12 (Ga36In12N48)", "r²SCAN+rVV10": 2.77, "r²SCAN": 2.6, "PBEsol": 2.72, "LDA": 2.72, "HSE06": 2.61}, {"member": "n = 16 (Ga32In16N48)", "r²SCAN+rVV10": 2.99, "r²SCAN": 2.81, "PBEsol": 2.93, "LDA": 2.92, "HSE06": 2.79}, {"member": "n = 20 (Ga28In20N48)", "r²SCAN+rVV10": 3.24, "r²SCAN": 3.05, "PBEsol": 3.16, "LDA": 3.15, "HSE06": 3.0}, {"member": "n = 24 (Ga24In24N48)", "note": "Its own record lists a doubt. In PBEsol the wurtzite phase's gap is under 0.6 eV, where a functional's error in the gap can weigh heavily on the responses.", "r²SCAN+rVV10": 3.66, "r²SCAN": 3.45, "PBEsol": 3.55, "LDA": 3.52, "HSE06": 3.34}], "agreement": {"margin": 0.05, "all methods": {"on_each_member's_sign": {"agree": 8, "disagree": 0}, "on_each_pair's_order": {"agree": 28, "disagree": 0}}, "r²SCAN against r²SCAN+rVV10": {"on_each_member's_sign": {"agree": 8, "disagree": 0}, "on_each_pair's_order": {"agree": 28, "disagree": 0}, "mean_difference": -0.168, "mean_absolute_difference_as_percent_of_the_mean_size": 6.3, "mean_absolute_difference_in_changes_between_members_as_percent_of_their_mean_size": 4.1}, "PBEsol against r²SCAN+rVV10": {"on_each_member's_sign": {"agree": 8, "disagree": 0}, "on_each_pair's_order": {"agree": 28, "disagree": 0}, "mean_difference": -0.0438, "mean_absolute_difference_as_percent_of_the_mean_size": 1.6, "mean_absolute_difference_in_changes_between_members_as_percent_of_their_mean_size": 6.4}, "LDA against r²SCAN+rVV10": {"on_each_member's_sign": {"agree": 8, "disagree": 0}, "on_each_pair's_order": {"agree": 28, "disagree": 0}, "mean_difference": -0.0413, "mean_absolute_difference_as_percent_of_the_mean_size": 1.9, "mean_absolute_difference_in_changes_between_members_as_percent_of_their_mean_size": 9.4}, "HSE06 against r²SCAN+rVV10": {"on_each_member's_sign": {"agree": 8, "disagree": 0}, "on_each_pair's_order": {"agree": 28, "disagree": 0}, "mean_difference": -0.15, "mean_absolute_difference_as_percent_of_the_mean_size": 5.6, "mean_absolute_difference_in_changes_between_members_as_percent_of_their_mean_size": 16.4}}}, {"quantity": "the wurtzite phase's thickness coupling kt², in %", "methods_and_checks": ["DFT, for one domain at 0 K, from structures that the learned potential PET-MAD proposed. Each functional has its own relaxations. This quantity wasn't checked against measurements in GaN."], "members": [{"member": "n = 0 (Ga48N48)", "r²SCAN+rVV10": 1.6, "r²SCAN": 1.4, "PBEsol": 1.5, "LDA": 1.7, "HSE06": 1.6}, {"member": "n = 2 (Ga46In2N48)", "r²SCAN+rVV10": 1.8, "r²SCAN": 1.5, "PBEsol": 1.6, "LDA": 1.8, "HSE06": 1.7}, {"member": "n = 4 (Ga44In4N48)", "r²SCAN+rVV10": 1.9, "r²SCAN": 1.6, "PBEsol": 1.7, "LDA": 1.9, "HSE06": 1.8}, {"member": "n = 8 (Ga40In8N48)", "r²SCAN+rVV10": 2.2, "r²SCAN": 1.9, "PBEsol": 1.9, "LDA": 2.1, "HSE06": 2.1}, {"member": "n = 12 (Ga36In12N48)", "r²SCAN+rVV10": 2.5, "r²SCAN": 2.2, "PBEsol": 2.2, "LDA": 2.4, "HSE06": 2.3}, {"member": "n = 16 (Ga32In16N48)", "r²SCAN+rVV10": 2.7, "r²SCAN": 2.4, "PBEsol": 2.3, "LDA": 2.6, "HSE06": 2.5}, {"member": "n = 20 (Ga28In20N48)", "r²SCAN+rVV10": 3.0, "r²SCAN": 2.6, "PBEsol": 2.5, "LDA": 2.8, "HSE06": 2.7}, {"member": "n = 24 (Ga24In24N48)", "note": "Its own record lists a doubt. In PBEsol the wurtzite phase's gap is under 0.6 eV, where a functional's error in the gap can weigh heavily on the responses.", "r²SCAN+rVV10": 3.4, "r²SCAN": 3.0, "PBEsol": 2.8, "LDA": 3.2, "HSE06": 3.1}], "agreement": {"margin": 0.15, "all methods": {"on_each_member's_sign": {"agree": 8, "disagree": 0}, "on_each_pair's_order": {"agree": 25, "disagree": 0, "too_close_to_tell": 3}}, "r²SCAN against r²SCAN+rVV10": {"on_each_member's_sign": {"agree": 8, "disagree": 0}, "on_each_pair's_order": {"agree": 26, "disagree": 0, "too_close_to_tell": 2}, "mean_difference": -0.312, "mean_absolute_difference_as_percent_of_the_mean_size": 13.1, "mean_absolute_difference_in_changes_between_members_as_percent_of_their_mean_size": 8.9}, "PBEsol against r²SCAN+rVV10": {"on_each_member's_sign": {"agree": 8, "disagree": 0}, "on_each_pair's_order": {"agree": 25, "disagree": 0, "too_close_to_tell": 3}, "mean_difference": -0.325, "mean_absolute_difference_as_percent_of_the_mean_size": 13.6, "mean_absolute_difference_in_changes_between_members_as_percent_of_their_mean_size": 26.3}, "LDA against r²SCAN+rVV10": {"on_each_member's_sign": {"agree": 8, "disagree": 0}, "on_each_pair's_order": {"agree": 26, "disagree": 0, "too_close_to_tell": 2}, "mean_difference": -0.075, "mean_absolute_difference_as_percent_of_the_mean_size": 4.2, "mean_absolute_difference_in_changes_between_members_as_percent_of_their_mean_size": 16.0}, "HSE06 against r²SCAN+rVV10": {"on_each_member's_sign": {"agree": 8, "disagree": 0}, "on_each_pair's_order": {"agree": 26, "disagree": 0, "too_close_to_tell": 2}, "mean_difference": -0.163, "mean_absolute_difference_as_percent_of_the_mean_size": 6.8, "mean_absolute_difference_in_changes_between_members_as_percent_of_their_mean_size": 16.4}}}, {"quantity": "the wurtzite phase's C33, in GPa", "methods_and_checks": ["DFT, for one domain at 0 K, from structures that the learned potential PET-MAD proposed. Each functional has its own relaxations. Against measurements, the stiffness of stress-free cells in r²SCAN+rVV10 had errors of −2 to +5% (5 values) in GaN."], "members": [{"member": "n = 0 (Ga48N48)", "r²SCAN+rVV10": 404.0, "r²SCAN": 399.0, "PBEsol": 382.0, "LDA": 409.0, "HSE06": 401.0}, {"member": "n = 2 (Ga46In2N48)", "r²SCAN+rVV10": 393.0, "r²SCAN": 389.0, "PBEsol": 372.0, "LDA": 399.0, "HSE06": 391.0}, {"member": "n = 4 (Ga44In4N48)", "r²SCAN+rVV10": 382.0, "r²SCAN": 377.0, "PBEsol": 362.0, "LDA": 388.0, "HSE06": 381.0}, {"member": "n = 8 (Ga40In8N48)", "r²SCAN+rVV10": 362.0, "r²SCAN": 358.0, "PBEsol": 344.0, "LDA": 369.0, "HSE06": 363.0}, {"member": "n = 12 (Ga36In12N48)", "r²SCAN+rVV10": 344.0, "r²SCAN": 339.0, "PBEsol": 327.0, "LDA": 351.0, "HSE06": 345.0}, {"member": "n = 16 (Ga32In16N48)", "r²SCAN+rVV10": 328.0, "r²SCAN": 324.0, "PBEsol": 313.0, "LDA": 335.0, "HSE06": 331.0}, {"member": "n = 20 (Ga28In20N48)", "r²SCAN+rVV10": 314.0, "r²SCAN": 310.0, "PBEsol": 299.0, "LDA": 321.0, "HSE06": 317.0}, {"member": "n = 24 (Ga24In24N48)", "note": "Its own record lists a doubt. In PBEsol the wurtzite phase's gap is under 0.6 eV, where a functional's error in the gap can weigh heavily on the responses.", "r²SCAN+rVV10": 296.0, "r²SCAN": 293.0, "PBEsol": 284.0, "LDA": 304.0, "HSE06": 301.0}], "agreement": {"margin": 1.5, "all methods": {"on_each_member's_sign": {"agree": 8, "disagree": 0}, "on_each_pair's_order": {"agree": 28, "disagree": 0}}, "r²SCAN against r²SCAN+rVV10": {"on_each_member's_sign": {"agree": 8, "disagree": 0}, "on_each_pair's_order": {"agree": 28, "disagree": 0}, "mean_difference": -4.25, "mean_absolute_difference_as_percent_of_the_mean_size": 1.2, "mean_absolute_difference_in_changes_between_members_as_percent_of_their_mean_size": 1.7}, "PBEsol against r²SCAN+rVV10": {"on_each_member's_sign": {"agree": 8, "disagree": 0}, "on_each_pair's_order": {"agree": 28, "disagree": 0}, "mean_difference": -17.5, "mean_absolute_difference_as_percent_of_the_mean_size": 5.0, "mean_absolute_difference_in_changes_between_members_as_percent_of_their_mean_size": 8.7}, "LDA against r²SCAN+rVV10": {"on_each_member's_sign": {"agree": 8, "disagree": 0}, "on_each_pair's_order": {"agree": 28, "disagree": 0}, "mean_difference": 6.62, "mean_absolute_difference_as_percent_of_the_mean_size": 1.9, "mean_absolute_difference_in_changes_between_members_as_percent_of_their_mean_size": 2.2}, "HSE06 against r²SCAN+rVV10": {"on_each_member's_sign": {"agree": 8, "disagree": 0}, "on_each_pair's_order": {"agree": 28, "disagree": 0}, "mean_difference": 0.875, "mean_absolute_difference_as_percent_of_the_mean_size": 0.7, "mean_absolute_difference_in_changes_between_members_as_percent_of_their_mean_size": 7.0}}}]}